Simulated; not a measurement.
{"formula": "NH4BPO4F", "space_group": "P2_13", "property": "phonon spectrum", "method": {"name": "harmonic phonons by finite displacements in r²SCAN", "program": "Our DFT code for the forces and phonopy 4.13 for the interpolation, with our own scripts for the force constants and sums", "known_error": "In our tests of r²SCAN, 11 of 136 crystals with a measured structure had an imaginary mode, and in 7 crystals whose lowest mode was at 20i to 73i cm⁻¹, VASP's lay within 9 cm⁻¹ of it."}, "notes": ["The force constants are from frozen waves at 4 distinct wavevectors, on a superlattice that is at least 15 Å across.", "The LO–TO splitting is from Born charges and ε∞ found by perturbation theory in our DFT code with r²SCAN.", "The optical frequencies at Γ are without the shift of the longitudinal modes.", "The zone's boundary is listed only where a wave doubles the cell.", "The dispersion's lines are in the reciprocal axes of the conventional cell, and run from Γ up to the wave that doubles the primitive cell. A point with * is interpolated, which is least sure for the lowest branches, and can make a real mode imaginary. At ζ = 0 the longitudinal modes have their shift for that direction. Only the lowest and the highest modes are listed, and … stands for the rest.", "A negative frequency is an imaginary one.", "The remaining notes are on the crystal's structure and ground state.", "The gap in r²SCAN is typically 20 to 30% too narrow, by our tests."], "caution": "Some of these results are doubtful; see the notes after them.", "structure": {"cell": {"a": 7.619}, "sites": [["N", "4a", 0.1187, 0.1187, 0.1187], ["H", "4a", 0.1959, 0.1959, 0.1959], ["H", "12b", -0.0104, 0.151, 0.1424], ["B", "4a", 0.3828, 0.3828, 0.3828], ["P", "4a", 0.8524, 0.8524, 0.8524], ["O", "4a", 0.7391, 0.7391, 0.7391], ["O", "12b", 0.0475, 0.7949, 0.8643], ["F", "4a", 0.4888, 0.4888, 0.4888]], "relaxed_in": "r²SCAN", "starting_structure": "a measured one from the Crystallography Open Database"}, "values": {"has_imaginary_modes": true, "most_imaginary_frequency_cm-1": -36, "most_imaginary_at": "M", "highest_frequency_cm-1": 3508, "optical_frequencies_at_gamma_cm-1": [60, 79, 79, 86, 86, 86, 91, 91, 105, 105, 105, 109, 114, 114, 114, 132, 132, 132, 171, 171, 171, 184, 184, 185, 186, 186, 186, 196, 196, 196, 201, 201, 201, 221, 221, 224, 224, 224, 242, 242, 242, 346, 346, 346, 357, 357, 367, 367, 367, 409, 409, 409, 424, 424, 424, 427, 441, 441, 482, 482, 482, 510, 521, 521, 521, 607, 607, 607, 609, 609, 621, 621, 621, 689, 703, 703, 703, 865, 865, 865, 957, 957, 959, 959, 959, 993, 993, 993, 996, 996, 1016, 1071, 1071, 1071, 1132, 1139, 1139, 1139, 1165, 1165, 1165, 1185, 1185, 1185, 1191, 1457, 1457, 1457, 1458, 1471, 1471, 1471, 1477, 1477, 1494, 1494, 1494, 1716, 1716, 1719, 1719, 1719, 1732, 1732, 1732, 3254, 3254, 3254, 3264, 3310, 3310, 3310, 3310, 3310, 3341, 3341, 3341, 3503, 3503, 3503, 3504], "highest_longitudinal_frequency_at_gamma_cm-1": 3508, "frequencies_at_zone_boundary_cm-1": {"M": [-36, -36, 38, 38, 75, 75, 79, 79, 86, 86, 98, 98, 115, 115, 120, 120, 129, 129, 129, 129, 163, 163, 172, 172, 178, 178, 178, 178, 185, 185, 200, 200, 200, 200, 210, 210, 223, 223, 228, 228, 238, 238, 242, 242, 316, 316, 348, 348, 366, 366, 378, 378, 411, 411, 417, 417, 426, 426, 448, 448, 472, 472, 485, 485, 510, 510, 520, 520, 590, 590, 612, 612, 613, 613, 623, 623, 695, 695, 713, 713, 867, 867, 914, 914, 958, 958, 961, 961, 993, 993, 996, 996, 1048, 1048, 1068, 1068, 1087, 1087, 1136, 1136, 1150, 1150, 1169, 1169, 1197, 1197, 1215, 1215, 1456, 1456, 1457, 1457, 1474, 1474, 1478, 1478, 1487, 1487, 1495, 1495, 1718, 1718, 1721, 1721, 1727, 1727, 1731, 1731, 3255, 3255, 3260, 3260, 3310, 3310, 3310, 3310, 3328, 3328, 3346, 3346, 3504, 3504, 3506, 3506], "R": [47, 47, 47, 47, 77, 77, 77, 77, 90, 90, 90, 90, 124, 124, 124, 124, 138, 138, 138, 138, 163, 163, 163, 163, 167, 167, 167, 167, 186, 186, 186, 186, 206, 206, 206, 206, 217, 217, 217, 217, 248, 248, 248, 248, 312, 312, 312, 312, 394, 394, 394, 394, 419, 419, 419, 419, 433, 433, 433, 433, 493, 493, 493, 493, 495, 495, 495, 495, 587, 587, 587, 587, 628, 628, 628, 628, 704, 704, 704, 704, 892, 892, 892, 892, 960, 960, 960, 960, 996, 996, 996, 996, 1057, 1057, 1057, 1057, 1110, 1110, 1110, 1110, 1157, 1157, 1157, 1157, 1211, 1211, 1211, 1211, 1457, 1457, 1457, 1457, 1473, 1473, 1473, 1473, 1492, 1492, 1492, 1492, 1724, 1724, 1724, 1724, 1726, 1726, 1726, 1726, 3258, 3258, 3258, 3258, 3310, 3310, 3310, 3310, 3336, 3336, 3336, 3336, 3506, 3506, 3506, 3506], "X": [55, 55, 61, 61, 66, 66, 83, 83, 90, 90, 104, 104, 109, 109, 115, 115, 121, 121, 133, 133, 153, 153, 166, 166, 174, 174, 183, 183, 192, 192, 199, 199, 203, 203, 210, 210, 210, 210, 216, 216, 233, 233, 248, 248, 323, 323, 347, 347, 382, 382, 396, 396, 399, 399, 414, 414, 424, 424, 437, 437, 458, 458, 467, 467, 533, 533, 547, 547, 580, 580, 583, 583, 629, 629, 635, 635, 696, 696, 709, 709, 853, 853, 928, 928, 958, 958, 959, 959, 994, 994, 995, 995, 1044, 1044, 1059, 1059, 1106, 1106, 1141, 1141, 1152, 1152, 1170, 1170, 1193, 1193, 1205, 1205, 1457, 1457, 1458, 1458, 1475, 1475, 1477, 1477, 1482, 1482, 1499, 1499, 1713, 1713, 1723, 1723, 1728, 1728, 1730, 1730, 3254, 3254, 3261, 3261, 3310, 3310, 3310, 3310, 3327, 3327, 3348, 3348, 3504, 3504, 3506, 3506]}, "dispersion_cm-1": {"(ζ, 0, 0)": {"ζ = 0": [0, 0, 0, 60, 79, 79, 86, 86, 91, 91, 104, 105, 105, 109, 113, 114, 114, 127, 132, 132, 135, 171, 171, 172, "…", 3341, 3341, 3350, 3503, 3503, 3504, 3508], "ζ = 1/4*": [32, 33, 39, 71, 76, 80, 81, 85, 88, 91, 92, 102, 106, 112, 114, "…", 3350, 3503, 3504, 3504, 3507], "ζ = 1/2": [55, 55, 61, 61, 66, 66, 83, 83, 90, 90, 104, 104, 109, 109, 115, 115, 121, 121, 133, 133, 153, 153, 166, 166, 174, 174, 183, 183, 192, 192, "…", 3310, 3310, 3327, 3327, 3348, 3348, 3503, 3503, 3506, 3506]}, "(ζ, ζ, 0)": {"ζ = 0": [0, 0, 0, 60, 79, 79, 86, 86, 91, 91, 104, 105, 105, 109, 113, 114, 114, 127, 132, 132, 135, 171, 171, 172, "…", 3341, 3341, 3350, 3503, 3503, 3504, 3508], "ζ = 1/4*": [-31, 34, 60, 66, 70, 80, 81, 86, 87, 90, 93, 98, 105, 114, 117, "…", 3348, 3503, 3504, 3504, 3507], "ζ = 1/2": [-36, -36, 38, 38, 75, 75, 79, 79, 86, 86, 98, 98, 115, 115, 120, 120, 129, 129, 129, 129, 163, 163, 172, 172, 178, 178, 178, 178, 185, 185, "…", 3310, 3310, 3310, 3310, 3328, 3328, 3346, 3346, 3504, 3504, 3506, 3506]}, "(ζ, ζ, ζ)": {"ζ = 0": [0, 0, 0, 60, 79, 79, 86, 86, 91, 91, 104, 105, 105, 109, 113, 114, 114, 127, 132, 132, 135, 171, 171, 172, "…", 3341, 3341, 3350, 3503, 3503, 3504, 3508], "ζ = 1/4*": [-6, 25, 41, 67, 71, 79, 80, 83, 90, 93, 94, 98, 99, 116, 118, "…", 3347, 3504, 3504, 3505, 3507], "ζ = 1/3*": [-15, 23, 39, 62, 76, 78, 80, 80, 84, 93, 94, 97, 108, 116, 121, "…", 3344, 3504, 3505, 3506, 3506], "ζ = 1/2": [47, 47, 47, 47, 77, 77, 77, 77, 90, 90, 90, 90, 124, 124, 124, 124, 138, 138, 138, 138, 163, 163, 163, 163, 167, 167, 167, 167, 186, 186, 186, 186, 206, 206, 206, 206, 217, 217, 217, 217, 248, 248, 248, 248, 312, 312, 312, 312, 394, 394, 394, 394, 419, 419, 419, 419, 433, 433, 433, 433, "…", 1726, 1726, 1726, 1726, 3258, 3258, 3258, 3258, 3310, 3310, 3310, 3310, 3336, 3336, 3336, 3336, 3506, 3506, 3506, 3506]}}, "density_of_states": {"bin_width_cm-1": 200, "percent_of_modes": [22, 14, 13, 6, 8, 10, 1, 8, 6, 0, 0, 0, 0, 0, 0, 0, 8, 3], "percent_imaginary": 0.6}, "mean_frequency_cm-1": null, "zero_point_energy_meV_per_atom": null, "vibrational_entropy_J_per_K_mol_atoms": null, "isochoric_heat_capacity_J_per_K_mol_atoms": null}, "ground_state": {"method": "r²SCAN", "program": "our DFT code", "energy_above_hull_meV_per_atom": 0, "magnetic_order": "none"}, "notes_on_the_results": {"notes": ["There are imaginary modes at 1 of the 4 wavevectors that were calculated. The lowest calculated mode is 36i cm⁻¹ at M. It has 49% of its kinetic energy on O, 18% on P and 16% on F. H moves furthest. So the crystal would distort at 0 K, unless zero-point motion prevents it. Heat can make such a structure stable, which harmonic phonons can't show.", "The sums over the modes don't count as values, since they need every mode to be real. With every imaginary mode, which is 0.6% of all, taken as a real one of the same size, the sums over the zone give a mean frequency of 966 cm⁻¹, a zero-point energy of 179.7 meV per atom, and at 298 K an entropy of 13.7 and a heat capacity of 12.1 J/(K·mol of atoms). The lowest gap in the spectrum runs from 254 to 309 cm⁻¹."]}, "run_times": {"this_property": ["Our DFT code, r²SCAN single point (48 atoms, 32 k-points): 23 s on 4 vCPUs (AMD EPYC).", "Our DFT code, r²SCAN single point, 108 runs: from 8 s (48 atoms, 32 k-points) to 28 s (96 atoms, 16 k-points) on 16 vCPUs (AMD EPYC), summing to 32 min.", "Our DFT code, r²SCAN DFPT permittivity and Born charges with their ground state (48 atoms, 3×3×3 k-mesh, further k-points of its own for the field's response): 17 s on 16 vCPUs (AMD EPYC).", "phonopy, phonon spectrum and thermal properties from given force constants (48 atoms): 7 s on 4 vCPUs (AMD EPYC).", "phonopy, phonon density of states from given force constants (48 atoms): 3 s on 4 vCPUs (AMD EPYC).", "phonopy, phonon dispersion from given force constants (48 atoms): 3 s on 4 vCPUs (AMD EPYC).", "Together these used 8.7 vCPU-hours."]}}